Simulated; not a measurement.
{"formula": "CaAg2MgF6", "space_group": "P2_1/c", "property": "phonon spectrum", "method": {"name": "harmonic phonons by finite displacements in r²SCAN", "program": "The DFT code for the forces and phonopy 4.13 for the interpolation, with our own scripts for the force constants and sums", "known_error": "In our tests of r²SCAN on insulators without moments, the highest optical frequency at Γ, without any longitudinal shift, was typically 1.3% from the measured one (91 crystals) and the entropy at 298 K 1.2% (62), with nine in ten within about 6 and 4%, but one soft polar mode was 30% too low."}, "notes": ["The force constants are from frozen waves at 8 distinct wavevectors, on a superlattice that is at least 11 Å across.", "The LO–TO splitting is from Born charges and ε∞ found by perturbation theory with r²SCAN.", "The optical frequencies at Γ are without the shift of the longitudinal modes.", "The sums over the modes are given whether or not the crystal survives to each temperature, and leave out anharmonicity and thermal expansion.", "An instability between the calculated wavevectors could be missed, as could a weak one to a uniform strain.", "The Debye temperature is that of a Debye spectrum with the same mean frequency, and can lie far from the usual one, which rests on the sound waves.", "The dispersion's lines are in the reciprocal axes of the conventional cell, and run from Γ up to the wave that doubles the primitive cell. A point with * is interpolated, which is least sure for the lowest branches, and can make a real mode imaginary. At ζ = 0 the longitudinal modes have their shift for that direction.", "Wavevectors q are in the reciprocal axes of the conventional cell.", "The remaining notes are on the crystal's structure and ground state.", "r²SCAN puts Cu's and Ag's filled d levels too high, so such a compound's gap is typically 1 to 2 eV too narrow, and can close."], "structure": {"cell": {"a": 5.703, "b": 5.812, "c": 9.879, "beta": 124.78}, "sites": [["Ag", "4e", 0.2645, 0.0446, 0.7503], ["Ca", "2a", 0, 0, 0], ["Mg", "2d", 0.5, 0, 0.5], ["F", "4e", 0.1645, 0.0345, 0.2668], ["F", "4e", 0.2759, 0.6937, 0.0524], ["F", "4e", 0.3682, 0.2223, 0.0569]], "relaxed_in": "r²SCAN", "starting_structure": "a calculated one from the Alexandria database"}, "values": {"has_imaginary_modes": false, "highest_frequency_cm-1": 524, "optical_frequencies_at_gamma_cm-1": [51, 53, 65, 66, 69, 69, 72, 78, 79, 84, 90, 98, 103, 104, 110, 114, 116, 125, 130, 145, 148, 157, 178, 182, 183, 186, 187, 220, 224, 226, 226, 235, 239, 240, 256, 264, 267, 274, 308, 333, 334, 345, 346, 352, 353, 356, 359, 401, 402, 427, 436, 438, 438, 449, 456, 458, 458], "highest_longitudinal_frequency_at_gamma_cm-1": 524, "frequencies_at_zone_boundary_cm-1": {"q = (0, 0, 1/2)": [38, 38, 42, 42, 57, 57, 66, 66, 68, 68, 81, 81, 85, 85, 98, 98, 116, 116, 117, 117, 143, 143, 153, 153, 161, 161, 189, 189, 210, 210, 223, 223, 231, 231, 236, 236, 249, 249, 258, 258, 294, 294, 326, 326, 342, 342, 352, 352, 364, 364, 387, 387, 435, 435, 453, 453, 461, 461, 489, 489], "q = (0, 1/2, 1/2)": [39, 39, 53, 53, 54, 54, 63, 63, 68, 68, 79, 79, 96, 96, 116, 116, 122, 122, 127, 127, 159, 159, 180, 180, 191, 191, 197, 197, 201, 201, 212, 212, 219, 219, 242, 242, 247, 247, 260, 260, 297, 297, 311, 311, 314, 314, 334, 334, 374, 374, 386, 386, 429, 429, 445, 445, 475, 475, 499, 499], "q = (1/2, 0, 0)": [40, 44, 45, 52, 54, 58, 63, 64, 67, 67, 79, 80, 87, 98, 99, 108, 112, 120, 133, 137, 152, 159, 161, 173, 179, 185, 198, 198, 199, 204, 207, 212, 224, 227, 235, 244, 250, 250, 253, 256, 293, 299, 305, 310, 317, 321, 348, 349, 371, 377, 380, 386, 429, 432, 436, 445, 473, 476, 496, 502], "q = (1/2, 0, 1/2)": [46, 46, 50, 50, 61, 61, 62, 62, 66, 66, 78, 78, 90, 90, 100, 100, 115, 115, 140, 140, 148, 148, 156, 156, 161, 161, 198, 198, 205, 205, 210, 210, 226, 226, 240, 240, 243, 243, 275, 275, 284, 284, 297, 297, 349, 349, 364, 364, 374, 374, 380, 380, 429, 429, 439, 439, 467, 467, 498, 498], "q = (1/2, 1/2, 1/2)": [47, 47, 50, 50, 59, 59, 65, 65, 75, 75, 84, 84, 96, 96, 110, 110, 113, 113, 122, 122, 140, 140, 160, 160, 168, 168, 182, 182, 183, 183, 219, 219, 220, 220, 234, 234, 241, 241, 245, 245, 302, 302, 349, 349, 349, 349, 351, 351, 405, 405, 408, 408, 430, 430, 442, 442, 446, 446, 458, 458], "q = (1/2, 1/2, 0)": [48, 48, 52, 52, 59, 59, 62, 62, 69, 69, 74, 74, 104, 104, 112, 112, 127, 127, 130, 130, 143, 143, 153, 153, 170, 170, 180, 180, 201, 201, 213, 213, 221, 221, 240, 240, 243, 243, 264, 264, 278, 278, 305, 305, 367, 367, 376, 376, 381, 381, 395, 395, 437, 437, 450, 450, 454, 454, 459, 459], "q = (0, 1/2, 0)": [51, 51, 53, 53, 56, 56, 64, 64, 68, 68, 77, 77, 95, 95, 108, 108, 116, 116, 129, 129, 152, 152, 166, 166, 179, 179, 194, 194, 206, 206, 213, 213, 220, 220, 241, 241, 257, 257, 263, 263, 271, 271, 317, 317, 332, 332, 364, 364, 367, 367, 385, 385, 432, 432, 443, 443, 466, 466, 495, 495]}, "dispersion_cm-1": {"(ζ, 0, 0)": {"ζ = 0": [0, 0, 0, 51, 53, 65, 66, 69, 69, 72, 79, 84, 84, 91, 98, 103, 104, 112, 114, 125, 126, 130, 145, 148, 159, 178, 182, 184, 186, 187, 223, 224, 226, 226, 235, 240, 257, 264, 267, 269, 292, 308, 334, 345, 346, 352, 353, 353, 356, 359, 401, 402, 429, 436, 438, 449, 450, 458, 458, 518], "ζ = 1/4*": [35, 40, 45, 49, 59, 62, 63, 67, 70, 72, 76, 85, 88, 88, 94, 100, 116, 119, 129, 129, 133, 140, 154, 155, 166, 179, 180, 184, 191, 202, 216, 225, 231, 232, 234, 242, 247, 254, 266, 279, 289, 294, 312, 320, 329, 345, 351, 366, 366, 370, 378, 393, 429, 435, 437, 447, 462, 466, 484, 509], "ζ = 1/2": [40, 44, 45, 52, 54, 58, 63, 64, 67, 67, 79, 80, 87, 98, 99, 108, 112, 120, 133, 137, 152, 159, 161, 173, 179, 185, 198, 198, 199, 204, 207, 212, 224, 227, 235, 244, 250, 250, 253, 256, 293, 299, 305, 310, 317, 321, 348, 349, 371, 377, 380, 386, 429, 432, 436, 445, 473, 476, 496, 502]}, "(0, ζ, 0)": {"ζ = 0": [0, 0, 0, 51, 53, 65, 66, 69, 72, 72, 78, 79, 84, 91, 98, 103, 104, 110, 117, 122, 125, 130, 146, 151, 157, 178, 182, 183, 187, 199, 220, 225, 226, 226, 238, 239, 257, 264, 267, 274, 294, 308, 333, 335, 345, 346, 352, 353, 356, 361, 401, 402, 427, 438, 438, 449, 454, 456, 458, 521], "ζ = 1/4*": [31, 35, 54, 55, 59, 59, 63, 66, 69, 70, 71, 81, 89, 100, 102, 107, 109, 116, 124, 126, 130, 133, 161, 161, 163, 173, 184, 186, 196, 200, 218, 220, 225, 236, 239, 239, 252, 259, 263, 275, 288, 289, 320, 325, 336, 339, 350, 356, 374, 375, 384, 392, 431, 435, 443, 448, 456, 463, 469, 514], "ζ = 1/2": [51, 51, 53, 53, 56, 56, 64, 64, 68, 68, 77, 77, 95, 95, 108, 108, 116, 116, 129, 129, 152, 152, 166, 166, 179, 179, 194, 194, 206, 206, 213, 213, 220, 220, 241, 241, 257, 257, 263, 263, 271, 271, 317, 317, 332, 332, 364, 364, 367, 367, 385, 385, 432, 432, 443, 443, 466, 466, 495, 495]}, "(0, 0, ζ)": {"ζ = 0": [0, 0, 0, 51, 53, 65, 66, 69, 69, 72, 79, 84, 91, 93, 98, 103, 104, 114, 116, 118, 125, 130, 145, 148, 157, 179, 182, 186, 187, 187, 224, 226, 226, 235, 239, 240, 257, 261, 264, 267, 288, 308, 334, 335, 346, 351, 352, 356, 357, 359, 401, 402, 435, 436, 438, 449, 454, 458, 458, 510], "ζ = 1/4*": [21, 23, 46, 50, 51, 59, 62, 66, 69, 75, 76, 85, 87, 88, 94, 106, 109, 114, 117, 120, 131, 136, 149, 156, 157, 165, 185, 187, 194, 200, 224, 225, 228, 231, 238, 243, 249, 261, 262, 266, 286, 304, 321, 335, 345, 351, 352, 352, 359, 369, 375, 403, 435, 435, 450, 454, 455, 460, 466, 505], "ζ = 1/2": [38, 38, 42, 42, 57, 57, 66, 66, 68, 68, 81, 81, 85, 85, 98, 98, 116, 116, 117, 117, 143, 143, 153, 153, 161, 161, 189, 189, 210, 210, 223, 223, 231, 231, 236, 236, 249, 249, 258, 258, 294, 294, 326, 326, 342, 342, 352, 352, 364, 364, 387, 387, 435, 435, 453, 453, 461, 461, 489, 489]}}, "density_of_states": {"bin_width_cm-1": 40, "percent_of_modes": [1, 18, 10, 10, 10, 10, 8, 5, 6, 8, 4, 7, 2, 0]}, "mean_frequency_cm-1": 225, "mean_frequency_by_element_cm-1": {"Ag": 80, "Ca": 242, "Mg": 345, "F": 251}, "debye_temperature_of_the_mean_frequency_K": 432, "widest_gap_cm-1": 16, "branch_groups": [{"branches": 52, "range_cm-1": [0, 411], "kinetic_energy_percent": {"F": 59, "Ag": 23, "Ca": 11}}, {"branches": 8, "range_cm-1": [427, 524], "kinetic_energy_percent": {"F": 65, "Mg": 31}}], "zero_point_energy_meV_per_atom": 41.9, "vibrational_free_energy_meV_per_atom": {"50 K": 41, "100 K": 38, "200 K": 21, "298 K": -6, "600 K": -128, "1000 K": -347}, "vibrational_entropy_J_per_K_mol_atoms": {"50 K": 3.8, "100 K": 10.3, "200 K": 21.6, "298 K": 30.0, "600 K": 46.3, "1000 K": 58.7}, "isochoric_heat_capacity_J_per_K_mol_atoms": {"50 K": 6.4, "100 K": 12.7, "200 K": 19.5, "298 K": 22.1, "600 K": 24.2, "1000 K": 24.7}, "isochoric_specific_heat_at_298_K_J_per_g_K": 0.56, "mean_on_site_force_constant_N_per_m": {"Ag": 53, "Ca": 166, "Mg": 190, "F": 87}, "rms_displacement_along_one_axis_at_298_K_Å": {"Ag": 0.132, "Ca": 0.096, "Mg": 0.09, "F": 0.138}, "rms_displacement_along_one_axis_at_0_K_Å": {"Ag": 0.049, "Ca": 0.048, "Mg": 0.051, "F": 0.07}, "rms_displacement_by_axis_at_298_K_Å": {"Ag": {"a": 0.126, "b": 0.13, "c": 0.134}, "Ca": {"a": 0.097, "b": 0.094, "c": 0.099}, "Mg": {"a": 0.09, "b": 0.089, "c": 0.09}, "F": {"a": 0.133, "b": 0.141, "c": 0.137}}}, "ground_state": {"method": "r²SCAN", "program": "dft", "energy_above_hull_meV_per_atom": 37, "magnetic_order": "none"}, "notes_on_the_results": {"notes": ["The zone's boundary is listed only where a wave doubles the cell. The softest mode there has 61% of its kinetic energy on Ag and 28% on F, and moves the atoms mostly along a."]}, "run_times": {"this_property": ["r²SCAN single point (20 atoms, 64 k-points): 23 s on 4 vCPUs (AMD EPYC).", "r²SCAN single point, 144 runs: from 9 s (20 atoms, 64 k-points) to 34 s (40 atoms, 32 k-points) on 16 vCPUs, summing to 48 min.", "r²SCAN DFPT permittivity and Born charges with their ground state (20 atoms, 60 k-points, further k-points of its own for the field's response): 46 s on 16 vCPUs (AMD EPYC).", "phonopy, phonon spectrum and thermal properties from given force constants (20 atoms): 6 s on 4 vCPUs (AMD EPYC).", "phonopy, phonon density of states from given force constants (20 atoms): 3 s on 4 vCPUs (AMD EPYC).", "phonopy, phonon dispersion from given force constants (20 atoms): 2 s on 4 vCPUs (AMD EPYC).", "Together these used 13 vCPU-hours."]}}